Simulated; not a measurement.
{"formula": "BiTeI", "space_group": "P2_1/m", "property": "point defect", "of": {"defect": "Sn on Bi's site"}, "method": {"name": "HSE06 supercell at one k-point, with the atoms held where r²SCAN+rVV10 left them after a search in PBEsol, and corrected for its size", "program": "VASP 6.6.1, with our DFT code for the band gap and the permittivities, and pydefect 0.10.1 for the correction", "known_error": "Twenty donors' levels were 0.13 eV from measured ones on average, but the eight deeper than 0.1 eV were 0.3 off and the worst 1.2; it binds localised holes less deeply than our study in r²SCAN, by up to 2 eV in the widest gaps."}, "notes": ["Charges from +1 to −1 were calculated, in a supercell of 48 atoms whose images lie 13.5 Å apart. There, at one mean-value k-point, away from Γ, VASP relaxed nine defect structures with PBEsol, and then, with r²SCAN+rVV10, the best at each charge that the defect held. A relaxation stops, often at its first step in the second functional, once it is predicted to gain under 4 meV more in the first or 8 meV in the second, and that gain is counted. One that runs out of steps may have up to 50 meV left. The size correction (after Kumagai and Oba) uses a static permittivity of 8 to 36 by axis.", "Only the nearest neighbours are listed, so longer bonds may be left out.", "The remaining notes are on the crystal's structure and ground state.", "Without spin–orbit coupling, the gap in r²SCAN+rVV10 of a compound of Pb, Bi or Po can be far wider than the real one, as it is in PbTe and Bi₂Te₃.", "With spin–orbit coupling a gap in r²SCAN+rVV10 is usually too narrow, so it needn't be nearer the real one than the gap without."], "caution": "Some of these results are doubtful; see the notes after them.", "structure": {"cell": {"a": 6.97, "b": 4.36, "c": 7.677, "beta": 90.81}, "sites": [["Bi", "2e", 0.0129, 0.25, 0.2288], ["Te", "2e", 0.7359, 0.25, 0.9208], ["I", "2e", 0.273, 0.25, 0.5887]], "relaxed_in": "r²SCAN+rVV10", "starting_structure": "a calculated one from the Alexandria database"}, "values": {"host_band_gap_eV": 1.73, "stable_charges": [1, 0, -1], "transition_levels": [{"charges": "+1/0", "above_valence_band_eV": 0.56, "below_conduction_band_eV": 1.17}, {"charges": "0/-1", "above_valence_band_eV": 0.71, "below_conduction_band_eV": 1.02}]}, "ground_state": {"method": "r²SCAN+rVV10", "program": "our DFT code", "energy_above_hull_meV_per_atom": 10, "magnetic_order": "none"}, "notes_on_the_results": {"notes": ["VASP then ran HSE06 on four of the defect's structures and on the perfect cell, with the atoms held. Those are the states that were stable in r²SCAN or might become so, and the hybrid hasn't tested any other charge. The valence-band top is the perfect cell's highest level, moved by r²SCAN's step from its k-point to the true top, and the gap of 1.7 eV is HSE06's by our DFT code. These values leave out spin–orbit coupling, which narrows the ground state's gap by 1.02 eV.", "As the Fermi level rises through the gap, the defect's charge goes from +1 to 0, then −1. (+1/0) lies 0.56 eV above the valence-band top and 1.17 eV below the conduction-band bottom. (0/−1) lies 0.71 eV above the valence-band top and 1.02 eV below the conduction-band bottom.", "Counting from the valence-band top, the study from r²SCAN+rVV10's energies, in the same gap, has (+1/0) unsettled at 0.51 eV; (0/−1) at 0.75 eV. That study's energy at a charge of 0 isn't plain r²SCAN's, whose self-interaction tends to spread a carrier. The trapped hole's energy is taken from its orbital, as calculated in the same structure without that carrier.", "At a charge of −1, it has 3 Te at 3.08 Å and 3 I at 3.32 Å, where Bi had 3 Te at 3.03 Å and 3 I at 3.28 Å. At a charge of 0, with one unpaired electron and 69% of the atoms' spin on one Sn and three Te, it has 3 Te at 2.97 Å and 3 I at 3.22 to 3.25 Å, where Bi had 3 Te at 3.03 Å and 3 I at 3.28 Å. At a charge of +1, it has 3 Te at 2.90 Å and 3 I at 3.10 Å, where Bi had 3 Te at 3.03 Å and 3 I at 3.28 Å.", "With self-interaction taken out, the study in r²SCAN traps a hole 0.75 eV from the valence-band top, at a charge of 0. Methods can differ by half an eV or more on such a carrier, even on one structure.", "The charge 0 is stable by only 0.07 eV, which is within this method's error, so it may not be stable at all.", "The remaining notes are on the crystal's structure and ground state.", "The crystal lies 10 meV per atom above another structure of this formula, one from the Materials Project in space group P3m1."]}, "run_times": {"this_property": ["Our DFT code, r²SCAN single point, 2 runs (6 atoms): 10 s (48 k-points) and 14 s (168 k-points) on 4 vCPUs (Intel Xeon).", "Our DFT code, r²SCAN single point with band energies, 4 runs (6 atoms): from 11 s (105 k-points, bands at 4 k-points) to 26 s (48 k-points, bands at 95 k-points) on 4 vCPUs (Intel Xeon), summing to 65 s.", "Our DFT code, HSE06 single point with band energies (6 atoms, 48 k-points, bands at 5 k-points): 60 s on 16 vCPUs (AMD EPYC).", "Our DFT code, r²SCAN DFPT Γ-point phonons, permittivity and Born charges with their ground state (6 atoms, 72 k-points, 270-point k-mesh for the density and further k-points of its own for the field's response): 55 s on 16 vCPUs (AMD EPYC).", "pydefect, finite-size charge corrections, 17 runs: 2 to 6 s each on 4 vCPUs (AMD EPYC), summing to 72 s.", "Its runs, timed or not, include those on the perfect crystal, and the semilocal search for the defect's structures."]}}